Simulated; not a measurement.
{"formula": "Zr2MnOs3", "space_group": "R-3m", "property": "Mössbauer parameters", "of": {"nucleus": "189Os"}, "method": {"name": "r²SCAN", "program": "dft", "known_error": "These runs use the DFT code's usual PAW data, as the ground state did."}, "notes": ["The parameters are for atoms at rest. Velocities are for the γ ray of 36.2 keV. The coupling is eQVzz, for the ground level's tabulated quadrupole moment Q of +860 mb (Stone, IAEA, INDC(NDS)-0833, 2021).", "The hyperfine field rests on the calculated magnetic order, leaves out its orbital and dipolar parts, which can be as large, and isn't given as a value. It has hardly been tested at this nucleus, and may be several times off.", "The isomer shift is against a source of ¹⁸⁹Ir, from the density at the nucleus by a straight line that is fitted to the measured shifts of 5 sites. So few sites, none of them in an alloy, make the known error itself unsure, and three of them are complex ions, which we calculated in salts of our own choice. We haven't compared this nucleus's calculated couplings with measured ones.", "Spin–orbit coupling is left out, which can move the gradients at and beside Os. In our tests it moved some heavy elements' by next to nothing, and Bi's in Bi₂Se₃ by over half.", "The gradients are those of the magnetic state, whose order, uneven filling of the orbitals or slight distortion can give a site a gradient or an asymmetry that the structure's symmetry forbids.", "The remaining notes are on the crystal's structure and ground state.", "r²SCAN can give a metal moments that are too large, or that the real one lacks, and can choose the wrong order."], "structure": {"cell": {"a": 5.262, "c": 12.374}, "sites": [["Zr", "6c", 0, 0, 0.3754], ["Mn", "3a", 0, 0, 0], ["Os", "9d", 0.5, 0, 0.5]], "relaxed_in": "r²SCAN", "starting_structure": "a calculated one, made by putting other elements into a structure from the Materials Project or the Crystallography Open Database and relaxing it with the learned potential PET-OMat"}, "values": {"sites": {"Os": {"isomer_shift_mm_per_s": -1.49, "quadrupole_coupling_mm_per_s": -16.23, "Vzz_1e21_V_per_m2": -22.8, "asymmetry": 0.53, "Vzz_axis": "at 46° to its shortest bond (to Mn)", "contact_hyperfine_field_T": null}}}, "ground_state": {"method": "r²SCAN", "program": "dft", "energy_above_hull_meV_per_atom": 24, "magnetic_order": "ferromagnetic"}, "notes_on_the_results": {"notes": ["At Os the calculation gives a contact hyperfine field of −14.2 T, counted as positive along the crystal's net spin moment.", "By Löwdin's projections in the DFT code, Os's d orbitals hold 7.01 electrons, and dxy + dx²−y² − (dxz + dyz)/2 − dz² is +0.15, with z along the axis of Vzz. These counts move charge from anions to cations, so they compare only between sites with like neighbours, and to about 0.03 electron. A positive imbalance makes Vzz more positive, but uneven p orbitals, which aren't counted, often outweigh it."]}, "run_times": {"this_property": ["r²SCAN single point with electric field gradients (6 atoms, 16×16×16 k-mesh, spin-polarised): 40 s on 16 vCPUs (Intel Xeon).", "r²SCAN single point with electric field gradients on a coarser k-mesh as a check (6 atoms, 13×13×13 k-mesh, spin-polarised): 3.6 min on 4 vCPUs (Intel Xeon).", "r²SCAN single point (6 atoms, 1,024 k-points, spin-polarised): 23 s on 4 vCPUs (AMD EPYC).", "Together these used 27 vCPU-minutes."]}}